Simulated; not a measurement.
{"property": "capture of carriers at a defect's level", "host": "Hf₀.₅Zr₀.₅O₂ in hafnia's polar orthorhombic form, with Hf and Zr in alternate (001) planes", "formula": "HfZrO4", "space_group": "Pc", "defect": "F on a site of O next to Si on a site of Hf", "symbol": "F_O–Si_Hf", "level": "(0/-1)", "lies_on": "site 3 of O's 4 kinds (2 Hf and 2 Zr at a mean 2.19 Å in the crystal)", "method": "Every value is calculated by DFT, and not measured, in our plane-wave PAW DFT code. Each is under its method's name: the screened hybrid HSE06; DD-r²SCAN, which is r²SCAN with a share of 1/ε∞ = 0.205 of unscreened exact exchange; the middle-range hybrid HISS; or plain r²SCAN, whose gap is too narrow. The cell has 144 sites, on r²SCAN's lattice, with one mean-value k-point and smooth cutoffs centred on 510 eV (HSE06 and HISS) and 570 eV (DD-r²SCAN and r²SCAN). Each charge's start came from a search of many sites, shapes and spins in r²SCAN and HSE06, on an earlier build. HSE06 relaxed those starts. To find two states that a downhill path joins, one charge's structure is then given the other charge and relaxed. Each method relaxed both states at those spins, and followed each along the line through the minima, with closed shells kept unpolarised. Lower electronic states were searched for at both minima's structures, and not at the other points. The points take a looser SCF tolerance than the default, which moved a test's energy by under 0.2 meV. Where the carrier leaves its orbital on the defect, the difference of the two curves is extended as a straight line. Levels have Kumagai and Oba's correction (Phys. Rev. B 89, 195205), and count from that method's own band edges. The ions beyond the cell are added, as a second vibration that a point charge displaces, to the relaxation energies, Huang–Rhys factors, light, barriers and cross-sections. Cross-sections follow Alkauskas, Yan and Van de Walle (Phys. Rev. B 90, 075202), on each method's anharmonic curves. All take HSE06's electron–phonon coupling with the bands within 26 meV of the edge, uncorrected for the cell's charge, and a point charge's Sommerfeld factor at HSE06's harmonic mean mass. That analysis is by our own code. There is no spin–orbit coupling, dispersion term, vibrational entropy or narrowing of the gap by vibrations.", "lab_check": {"result": "This kind missed most of the marks that were set before it was compared with measurements. Only its levels passed. The figures are HSE06's, mostly for Si, Ge and GaN, and no gate oxide or silicon nitride was checked.", "levels": "Passed in HSE06 and DD-r²SCAN, and missed in the other two. 55 of 57 were found, and missed by 0.13 eV on average (10% of the gap), and by up to 0.67. DD-r²SCAN's missed by 0.13, HISS's by 0.18 and r²SCAN's by 0.28. Differences within a host missed by 0.14 eV, which is 90% of their mean size, though those over 0.2 eV had the right sign in 93% of pairs. The only three in oxides (Ga₂O₃ and ZnO) were all about 0.4 eV too shallow (34 to 71% of their depth). HSE06's gaps of GaN and AlN are 8% too narrow, and the other hybrids' 5 to 16% too wide. Oxides' gaps may be further off.", "relaxation_energies": "Missed. 20 were too large by 0.17 eV on average (53% of the measured mean), as an offset and not a factor, and the other hybrids' were larger still. In GaN about 0.07 eV of that comes from how the measured ones are defined. Changes within a host were good to 28%, and those over 0.1 eV had the right sign in 96% of pairs. Ten phonon energies were 37% too low, largely as they leave out the ions beyond the cell.", "light": "Missed. All 16 energies were too low, by 0.45 eV on average (17%; DD-r²SCAN's missed by 12% and HISS's by 11%) and by up to 1.3 in ZnO, though changes over 0.2 eV within a host all had the right sign. Ten widths in GaN were within 11% on average, but their order was unreliable.", "cross_sections": "Missed badly. 30 of 44 got a value. The 16 that release under three times their relaxation energy were off by a median factor of 10, and by up to 10⁵. The other 14 were off by a median factor of about 6,000, and by up to 10¹⁰ or more, nearly all too low, as were all 7 at attractive centres.", "barriers": "Missed. The cross-sections' own had a value for only 11, which missed by 0.02 eV on average, or as much as their size. Of the 16 classical barriers on the curves, 8 were under 0.1 eV, and the rest were 0.12 to 2.3 eV. So a high barrier or a small cross-section here doesn't show that the real capture is slow."}, "known_error": "A random sample, of 69 levels of 25 defects, was repeated in HSE06 in a cell about twice as large, at one k-point. In gaps over 2 eV the levels moved by 0.3% of the gap on average, the relaxation energies by 1.5% of their mean and the barriers by 5% of theirs. In narrower gaps those were 1.3%, 7% and 27%, the last mostly in a few cases. Cross-sections typically moved under twofold, but at worst by over 10⁵ (in Ge). By the later, fuller set of those repeats, about one in nine distances between the minima, and one in seven Huang–Rhys factors, moved by 10% or more. Searching 26 crossings in all coordinates changed their barriers by about 20% of their mean, and lowered 5 by over 0.1 eV. In a small cell, VASP's HSE06 repeated 172 sums of the two relaxation energies to 0.3% of their mean in the wider gaps, and to 0.5% in the narrower. In one more it ended in another electronic state, and was 55% higher. A barrier that rests on an extended curve is rough. Searching 61 defects again, with three times the random moves, found a lower state at 7 of their 183 stable charges (4%).", "definitions": "Q is the mass-weighted distance along the straight line from the higher charge's minimum (x = 0) to the lower's (x = 1). A charge's relaxation energy is its energy at the other's structure above its own minimum. Its phonon energy is from the cell's curvature along Q about that minimum, and its Huang–Rhys factor counts the phonons in its relaxation. A barrier on the curves is the least classical energy at which the two states meet, with the carrier at its band's edge. Tunnelling or a crossing off the line can make a real activation energy far lower, and a repulsive centre's field adds to it. Marcus's is (released − λ)²/4λ, for the mean relaxation energy λ, where the two are within twofold. A capture is inverted if it releases more than the final charge's relaxation energy. Light's energies are vertical ones, between the level and that band's edge. They're given where they lie in the gap and both charges keep the carrier on the defect, and don't show that it glows. A width is at half height, for a Gaussian. It takes one vibration along the line for all those in the cell, and so is narrower than they would give wherever soft and stiff ones both take part. A cross-section is for direct capture by many phonons alone, into one final structure, and is the coefficient over √(3kT/m), with the density-of-states mass. It leaves out capture through excited or hydrogen-like states, other vibrations, Auger capture and light, so a real one can be far larger. The carrier is taken to be in its band, though many oxides trap holes by themselves. A host's atom between the sites, with an empty site beside it, has sometimes just swung aside by about 1 Å, with its bonds whole. A small v is a vacancy.", "notes_with_values_in_HSE06_unless_they_name_another_method": ["In this host HSE06 traps a hole with no defect, about 0.35 eV from its band's edge. So a defect binds one only by as much as its level is deeper than that.", "Some of these results are doubtful; see the notes after them."], "band_gap_eV": {"HSE06": 5.62, "DD-r²SCAN": 6.33, "HISS": 6.49, "r²SCAN": 4.47}, "level_above_valence_band_eV": {"HSE06": 4.72, "DD-r²SCAN": 5.27, "HISS": 5.51, "r²SCAN": 4.03}, "distance_between_the_minima_u½Å": {"HSE06": 2.91, "DD-r²SCAN": 3.26, "HISS": 2.94, "r²SCAN": 3.4}, "longest_move_of_an_atom_Å": {"HSE06": 0.28, "DD-r²SCAN": 0.33, "HISS": 0.29, "r²SCAN": 0.35}, "part_of_each_relaxation_energy_from_ions_beyond_the_cell_eV": 0.29, "states": [{"charge": 0, "net_spin_μB": 1, "structure_in_HSE06": "One F lies on a 4-fold site of O, with 2 Zr at 2.17 to 2.32 Å, 1 Hf at 2.20 Å, 6 O at 2.46 to 2.81 Å and 1 Si at 2.81 Å. One Si lies 0.63 Å from a 7-fold site of Hf, with 3 O at 1.66 to 1.70 Å. Those two atoms are 2.81 Å apart.", "relaxation_energy_eV": {"HSE06": 1.49, "DD-r²SCAN": 1.59, "HISS": 1.62, "r²SCAN": 1.45}, "phonon_energy_meV": {"HSE06": 35, "DD-r²SCAN": 33, "HISS": 37, "r²SCAN": 30}, "Huang_Rhys_factor": {"HSE06": 38.0, "DD-r²SCAN": 43.0, "HISS": 40.0, "r²SCAN": 43.0}}, {"charge": -1, "net_spin_μB": 0, "structure_in_HSE06": "One F lies 0.56 Å from a 4-fold site of O, with 1 Hf at 2.12 Å, 2 Zr at 2.17 to 2.35 Å and 3 O at 2.43 to 2.52 Å. One Si lies 0.51 Å from a 7-fold site of Hf, with 3 O at 1.73 to 1.81 Å. Those two atoms are 2.91 Å apart.", "relaxation_energy_eV": {"HSE06": 1.12, "DD-r²SCAN": 1.18, "HISS": 1.3, "r²SCAN": 0.9}, "phonon_energy_meV": {"HSE06": 32, "DD-r²SCAN": 30, "HISS": 34, "r²SCAN": 25}, "Huang_Rhys_factor": {"HSE06": 30.0, "DD-r²SCAN": 34.0, "HISS": 34.0, "r²SCAN": 28.0}}], "electron_capture": {"reaction": "F_O–Si_Hf(0) + e⁻ → F_O–Si_Hf(-1)", "centre": "neutral", "energy_released_eV": {"HSE06": 0.9, "DD-r²SCAN": 1.07, "HISS": 0.98, "r²SCAN": 0.44}, "barrier_on_the_curves_eV": {"HSE06": 0.02, "DD-r²SCAN": 0.0, "HISS": 0.03, "r²SCAN": 0.09}, "Marcus's_barrier_eV": {"HSE06": 0.03, "DD-r²SCAN": 0.02, "HISS": 0.04, "r²SCAN": 0.12}, "absorbed_light_that_frees_the_carrier_eV": {"HSE06": 2.39, "DD-r²SCAN": 2.66, "HISS": 2.61, "r²SCAN": 1.88}, "direct_multiphonon_cross_section_at_300_K_cm²": {"HSE06": 3.7e-15, "DD-r²SCAN": 7e-15, "HISS": 2.3e-15, "r²SCAN": 3.3e-16}, "its_range_among_the_hybrids_in_decades": 0.5, "in_HSE06": {"coupling_eV_per_u½Å": 0.016, "coupling_taken_at": "F_O–Si_Hf(-1)", "Sommerfeld_factor_at_300_K": 1.0, "coefficient_at_300_K_cm³_per_s": 3.2e-08, "cross_section_cm²": {"150 K": 5.5e-15, "450 K": 2.9e-15}, "its_activation_energy_near_300_K_eV": -0.02}}, "hole_capture": {"reaction": "F_O–Si_Hf(-1) + h⁺ → F_O–Si_Hf(0)", "centre": "attractive", "energy_released_eV": {"HSE06": 4.72, "DD-r²SCAN": 5.27, "HISS": 5.51, "r²SCAN": 4.03}, "barrier_rests_on_an_extended_curve_in": "DD-r²SCAN", "barrier_on_the_curves_eV": {"HSE06": 1.86, "DD-r²SCAN": 2.3, "HISS": 2.49, "r²SCAN": 1.16}, "Marcus's_barrier_eV": {"HSE06": 2.23, "DD-r²SCAN": "over 2.5", "HISS": "over 2.5", "r²SCAN": 1.73}, "emitted_light_eV": {"HSE06": 3.23, "DD-r²SCAN": 3.67, "HISS": 3.89, "r²SCAN": 2.58}, "its_width_at_0_K_eV": {"HSE06": 0.61, "DD-r²SCAN": 0.61, "HISS": 0.63, "r²SCAN": 0.58}, "doubts_on_the_cross_section": "In HSE06 the capture releases over three times its relaxation energy, where one vibration gives far too little, and other routes usually take over. An attractive centre often captures much faster through its hydrogen-like states.", "direct_multiphonon_cross_section_at_300_K_cm²": {"HSE06": "under 1e-24", "DD-r²SCAN": "under 1e-24", "HISS": "under 1e-24", "r²SCAN": "under 1e-24"}, "in_HSE06": {"coupling_eV_per_u½Å": 0.0018, "coupling_taken_at": "F_O–Si_Hf(0)", "Sommerfeld_factor_at_300_K": 9.0}}, "agreement_between_methods": {"the_level_lies": {"in the gap's upper half": "HSE06, DD-r²SCAN, HISS and r²SCAN"}, "the_lower_barrier_on_the_curves_is": {"the electron's": "HSE06, DD-r²SCAN, HISS and r²SCAN"}, "the_electron's_capture_is": {"not inverted": "HSE06, DD-r²SCAN, HISS and r²SCAN"}, "the_hole's_capture_is": {"inverted": "HSE06, DD-r²SCAN, HISS and r²SCAN"}, "range_of_λ_among_the_hybrids_as_percent_of_its_mean": 11}, "atoms_in_HSE06": {"orbital_that_takes_the_carrier": "By Löwdin's projections at x = 0.5 and one k-point, which can make like atoms differ, it has 61% on Si1 (mostly s), and 2% on the half of the atoms that is furthest from the defect.", "bonds_and_near_distances_that_change_most_Å_from_0_to_-1": ["O2–Si1 1.676 → 1.803", "O3–Si1 1.704 → 1.807", "Hf1–F1 2.205 → 2.118", "O3–Hf2 2.141 → 2.057", "Zr4–O1 2.247 → 2.166", "O10–Zr3 2.211 → 2.288"], "columns": "atom | place at x = 0, in Å from the defect's middle | move to x = 1, in Å | moments at x = 0 and 1, in μB | Bader charges likewise", "nearest_atoms": ["F1 | 0.50 -1.10 -0.72 | 0.17 -0.20 -0.08 | 0.03 0.00 | -0.82 -0.83", "Si1 | -0.50 1.10 0.72 | -0.02 -0.11 -0.18 | 0.55 0.00 | 2.52 1.86", "O1 | -1.49 2.23 0.03 | 0.03 0.10 -0.03 | 0.07 0.00 | -1.55 -1.53", "O2 | -0.18 1.56 2.30 | 0.03 -0.01 -0.09 | 0.04 0.00 | -1.55 -1.51", "O3 | 0.97 1.48 -0.04 | 0.08 0.09 -0.08 | 0.06 0.00 | -1.55 -1.52", "Zr1 | -1.13 -1.88 -1.93 | 0.00 0.04 0.05 | 0.01 0.00 | 2.76 2.75", "Hf1 | 1.98 -1.90 0.70 | 0.04 -0.02 0.01 | 0.01 0.00 | 2.79 2.79", "Zr2 | 1.64 0.52 -1.94 | -0.02 0.02 0.02 | 0.01 0.00 | 2.75 2.74", "O4 | 0.57 -0.83 -3.17 | -0.01 0.03 -0.01 | 0.00 0.00 | -1.38 -1.39", "O5 | 2.96 -0.49 -0.61 | 0.04 0.03 0.01 | 0.00 0.00 | -1.39 -1.39", "O6 | 0.64 -0.90 1.93 | 0.03 -0.08 0.03 | 0.03 0.00 | -1.35 -1.34", "O7 | -2.19 -0.51 1.93 | -0.05 -0.04 0.04 | 0.04 0.00 | -1.33 -1.33", "O8 | 1.08 -3.57 -0.05 | 0.04 -0.07 0.07 | 0.00 0.00 | -1.38 -1.38", "O9 | -2.42 -0.66 -0.78 | -0.14 -0.10 -0.04 | 0.03 0.00 | -1.33 -1.33", "Hf2 | 1.98 3.24 0.65 | -0.01 0.00 0.00 | 0.01 0.00 | 2.78 2.77", "Zr3 | -1.06 3.23 3.20 | 0.03 -0.07 -0.04 | 0.01 0.00 | 2.75 2.74", "Zr4 | -1.00 3.21 -1.93 | -0.01 0.01 0.01 | 0.01 0.00 | 2.74 2.73", "O10 | -2.30 4.56 4.46 | 0.00 0.00 0.00 | 0.00 0.00 | -1.39 -1.39"]}, "curves_in_HSE06": {"columns": "x | Q in u½Å | the cell's energy in eV above its own minimum, of F_O–Si_Hf(0) | of F_O–Si_Hf(-1). Brackets mark a point that the curve leaves out, as one charge's electrons are changing their state there or before it, and a dash one that wasn't obtained.", "points": ["-1.47 | -4.28 | 2.557 | –", "-1.06 | -3.10 | 1.388 | (2.665)", "-0.69 | -2.02 | 0.598 | (1.946)", "-0.34 | -0.98 | 0.142 | 1.343", "0.00 | 0.00 | 0.000 | 0.835", "0.25 | 0.73 | 0.077 | 0.504", "0.50 | 1.46 | 0.307 | 0.237", "0.75 | 2.19 | 0.683 | 0.061", "1.00 | 2.91 | 1.201 | 0.000", "1.38 | 4.02 | 2.232 | 0.151", "1.75 | 5.11 | 3.521 | 0.604", "2.14 | 6.24 | 5.098 | 1.398", "2.56 | 7.46 | (6.945) | 2.593"]}, "repeats": {"HSE06_in_96_sites_at_one_k_point": {"level_above_valence_band_eV": 4.74, "distance_u½Å": 2.69, "relaxation_energies_eV": [1.47, 1.14], "barriers_eV": {"electron": 0.02, "hole": 1.92}, "sum_of_that_cell's_own_two_relaxation_energies_at_those_structures_eV": {"HSE06 in our DFT code": 1.951, "HSE06 in VASP 6.6.1, at 600 eV": 1.947, "the RPA on HSE06's orbitals, in our DFT code, for which one k-point is rough, above all in a narrow gap": 1.954}}, "HSE06_in_312_sites_at_one_k_point": {"level_above_valence_band_eV": 4.72, "distance_u½Å": 2.95, "relaxation_energies_eV": [1.48, 1.11], "barriers_eV": {"electron": 0.02, "hole": 1.89}, "cross_sections_at_300_K_cm²": {"electron": 4.6e-15, "hole": "under 1e-24"}}, "electron's_barrier_in_HSE06_by_a_search_in_all_coordinates_eV": "0.02"}, "host_crystal": {"primitive_cell_Å": ["0.0000 5.0511 0.0000", "-0.0077 0.0000 5.0781", "5.2654 0.0000 -0.0080"], "supercell_matrix": [[-2, 1, -1], [1, -2, -1], [-1, -2, 1]], "nearest_image_Å": 12.5, "means_over_directions_in_r²SCAN": {"optical_permittivity": 4.88, "static_permittivity": 23.6, "mean_longitudinal_optical_phonon_meV": 83}, "masses_of_one_band_and_valley_in_HSE06": {"electron": {"density_of_states": 1.8, "harmonic_mean": 1.8}, "hole": {"density_of_states": 2.5, "harmonic_mean": 1.7}}}, "notes_on_the_results": {"notes_with_values_in_HSE06_unless_they_name_another_method": ["This F_O–Si_Hf(0) lies 0.20 eV above the lowest that was found at that charge, which lies on site 2 of O's 4 kinds (2 Hf and 1 Zr at a mean 2.11 Å in the crystal). The level between the two charges' lowest states, which needs a change of site, is at 4.92 eV from the valence band's edge.", "F_O–Si_Hf(0) is never the lowest charge (a negative U), by at least 0.11 eV: +1 and -1 are equal at 5.03 eV from the valence band's edge, though their lowest states and its own aren't all on one kind of site.", "At the other charge's structure F_O–Si_Hf(-1) has a lower electronic state than the one whose values are given: by 0.08 eV in r²SCAN (net spin 2 μB)."]}, "run_times": ["HSE06 relaxation and search for lower electronic states in our DFT code, 3 runs (144 atoms): 28 to 33 s each on one H100.", "HSE06 in our DFT code: both charges' relaxations, the points of both curves, and the searches for lower electronic states, 3 runs (96 to 312 atoms): 167 to 1,049 s each on one H100.", "HSE06 relaxation of the perfect supercell, and band edges in the primitive cell, in our DFT code, 2 runs (96 to 144 atoms): 12 to 24 s each on one H200.", "HSE06 electron–phonon couplings with the band edges in our DFT code, 2 runs (144 to 312 atoms): 135 to 701 s each on one H100.", "DD-r²SCAN in our DFT code: both charges' relaxations, the points of both curves, and the searches for lower electronic states (144 atoms): 357 s on one H100.", "DD-r²SCAN relaxation of the perfect supercell, and band edges in the primitive cell, in our DFT code (144 atoms): 31 s on one H200.", "HISS in our DFT code: both charges' relaxations, the points of both curves, and the searches for lower electronic states (144 atoms): 288 s on one H100.", "HISS relaxation of the perfect supercell, and band edges in the primitive cell, in our DFT code (144 atoms): 34 s on one H200.", "r²SCAN in our DFT code: both charges' relaxations, the points of both curves, and the searches for lower electronic states (144 atoms): 1,476 s on 32 vCPUs (AMD EPYC 9755).", "r²SCAN relaxation of the perfect supercell, and band edges in the primitive cell, in our DFT code (144 atoms): 30 s on 32 vCPUs (AMD EPYC).", "HSE06 relaxation of the perfect supercell, and band edges in the primitive cell, in our DFT code (312 atoms): 29 s on one H100.", "HSE06 search for the two states' crossing in all coordinates, in our DFT code (144 atoms): 248 s on one H100.", "two points in the RPA on HSE06's orbitals in our DFT code, in the small cell, 2 runs (96 atoms): 291 to 417 s each on one H100."]}